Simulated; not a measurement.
{"formula": "Al2SiO4(OH)2", "space_group": "Pnma", "property": "the elastic constants, and the bulk, shear and Young's moduli", "method": {"name": "small strains, starting from the crystal as relaxed in optB86b-vdW", "program": "VASP 6.6.1", "run_in": "optB86b-vdW", "as_run": ["VASP strained the relaxed crystal, in optB86b-vdW."], "in_general": "The cell is strained slightly along each independent direction, its atoms are relaxed, and the elastic constants are read from the stresses, in the ground state's own method and magnetic order. The moduli are Hill's means for a dense polycrystal at 0 K. They say how a perfect crystal gives at first, and nothing of when it yields or breaks. Our DFT code, VASP or ABINIT gives the forces and stresses, and our own scripts fit the constants to them. Outside our DFT code they also relax the atoms, and they correct VASP's stress for its cutoff.", "caveats": ["The real crystal has each H in one of two places at random. This is an ordered model of it."]}, "notes": ["VASP strained the relaxed crystal, in optB86b-vdW."], "values": {"bulk_modulus_in_GPa": 155, "shear_modulus_in_GPa": 103, "Young's_modulus_in_GPa": 253}, "structure": {"cell": {"a": 9.011, "b": 8.569, "c": 4.685}, "sites": [["Al", "8d", 0.13, 0.0804, 0.0957], ["H", "8d", 0.2216, 0.1367, 0.5561], ["Si", "4c", 0.4391, 0.25, 0.899], ["O", "4c", 0.0292, 0.25, 0.2929], ["O", "4c", 0.2536, 0.25, 0.9287], ["O", "8d", 0.0071, 0.5942, 0.2142], ["O", "8d", 0.2478, 0.5638, 0.9078]], "relaxed_in": "optB86b-vdW", "starting_structure": "a calculated one from the Open Quantum Materials Database"}, "notes_on_the_results": {"notes": ["Elastic constants in GPa (atoms relaxed under strains of about 1%, x along a and y in the plane of a and b): C₁₁ = 330, C₁₂ = 77.7, C₁₃ = 121, C₂₂ = 275, C₂₃ = 72.6, C₃₃ = 264, C₄₄ = 107, C₅₅ = 117, C₆₆ = 94.9.", "A polycrystal, by Hill's mean: bulk modulus 155 GPa, shear modulus 103 GPa, Young's modulus 253 GPa, Poisson's ratio 0.23."]}, "run_times": {"this_calculation": ["The learned potential PET-OMat, finite-difference Hessian to precondition DFT's relaxation, 7 runs (44 atoms): 16 to 27 s each on 4 vCPUs (AMD EPYC), summing to 2.5 min.", "VASP, optB86b-vdW relaxation in a fixed cell for the elastic constants, 7 runs (44 atoms, 54 k-points): from 5.8 min (2 steps) to 24 min (12 steps) on 32 vCPUs, summing to 83 min.", "Together these used 45 vCPU-hours."]}}